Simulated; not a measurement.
{"property": "hyperfine couplings of a paramagnetic defect, as ESR and ENDOR would see them", "host": "wurtzite AlN", "formula": "AlN", "defect": "Ge on a site of Al next to S on a site of N", "symbol": "Ge_Al–S_N", "charge": -1, "spin_S": "1/2", "method": "Every coupling is calculated by DFT, and not measured, in the plane-wave PAW program VASP 6.6.1 (a patched build), with the tensors as in Szász, Hornos, Marsman and Gali (Phys. Rev. B 88, 075202). Each is under its method's name: the screened hybrid HSE06; DD-PBE0, an unscreened hybrid with a share of 1/ε∞ = 0.236 of exact exchange (with ε∞ from r²SCAN in our DFT code); the meta-GGA r²SCAN; or the GGA PBEsol. With less exact exchange a trapped carrier tends to spread further. The cell has 160 sites, on r²SCAN's lattice from our DFT code, with the Γ point alone, a cutoff of 400 eV and the PAW files Al_GW, Ge_d_GW, N and S_GW. The starting structure and the spin came from an earlier search over sites, shapes and spins, in r²SCAN and HSE06 in our DFT code. HSE06 relaxed it at that spin, aiming at forces under 0.05 eV/Å. Each method was then made self-consistent at that one structure and spin, from HSE06's orbitals. To show the one k-point's error, which is probably smaller in the hybrids, PBEsol was also run on a 2×2×2 Monkhorst–Pack mesh. The contact term includes VASP's perturbative term for the core's polarisation at N, which VASP finds with a GGA's potential in every method. It leaves out the frozen core's polarisation at Al, Ge and S. The calculation is scalar-relativistic, with no spin–orbit coupling, and so has no g shift and no orbital term. It has no vibrations either. Nuclear spins, moments and abundances are from EasySpin's table, after Stone (IAEA INDC(NDS)-0658 and 0650).", "lab_check": "For nuclei other than transition-metal guests' own, the method passed its check against 73 measured couplings of 45 centres: HSE06's median error in a coupling's size was 7%, with 65 within 30%. DD-PBE0's was 7%, r²SCAN's 10% and PBEsol's 19%. HSE06's median error in 16 measured quadrupole couplings' sizes was 8%, and 58 of 71 centres had the point group of their source's model. Signs weren't checked, and many of the measured values were read from abstracts or from others' tables. Another 8 measured centres have no finished calculation.", "known_error": "In tests in HSE06 on a few centres, the largest coupling of the atom with the most spin changed by up to 7% in a cell twice as large (5 centres, in SiC, AlN, Si₃N₄ and HfO₂), by up to 3% with a higher cutoff and finer grids (9 centres), and by under 1% when relaxed further (10). In the first two of those tests, weaker couplings changed by up to 11% and 6%. All of those were at the Γ point. For five more centres in smaller cells of InGaZnO₄, In₂O₃ and ZnO, three of them at a mean-value point, the higher cutoff and finer grids changed none by over 4%. In narrower gaps the spin reaches further, and the errors are larger: for Se⁺ in Si, in PBEsol, 512 sites on a mesh changed the nearest Si's coupling by about 20%, and a weaker one by over a factor of two. Each PAW file was tested on a few small radicals or free ions, against all-electron X2C in PySCF in the same functional, with the coupling's operator by our own code. Each isotope below has VASP's error in a for the worst test with s-like spin, and for the worst with pure p or d spin, whose a comes from polarisation alone, where there was such a test. Those errors are percentages of the all-electron HSE06 value, and a positive one lies on the side away from zero. With p or d spin, much of r²SCAN's and PBEsol's difference from HSE06 in a is this error in the core's treatment, so b and the atoms' spins compare the functionals more fairly. The field gradients weren't tested in that way. Quadrupole couplings of B, Zn, Ga, Ge and In may be somewhat off. Searching 61 defects again, with three times the random moves, found a lower state at 7 of their 183 stable charges (4%).", "definitions": "Couplings are for H = S·A·I, with the state's whole spin S, and include the sign of the isotope's magnetic moment. The isotropic part a is the contact term. The axial part b is half of the dipolar principal value of largest size, so an axial tensor has a + 2b along its axis and a − b across it. At g = 2, 28.0 MHz splits a line by 1 mT. Vzz is the electric field gradient's principal value of largest size, and η is |Vxx − Vyy|/|Vzz|. In the methods other than HSE06, b and Vzz are from the principal values whose axes lie nearest to HSE06's. An atom's spin is the net spin, in electrons, of all the space that is nearer to it than to any other atom, so a vacancy's is shared among its neighbours. The parts by angular momentum are those within its PAW sphere, which misses much of a diffuse orbital and can take in some of a neighbour's. Places are in Å from the defect's middle. They and the axes are in the Cartesian frame of the primitive cell below. A small v is a vacancy.", "notes": ["The quadrupole coupling of Al may be somewhat too small, through its PAW file."], "structure_in_HSE06": {"in_words": "One Ge lies 0.66 Å from a 4-fold site of Al, with 3 N at 2.00 to 2.57 Å, 1 S at 2.52 Å and 2 Al at 2.58 Å. One S lies on a 4-fold site of N, with 3 Al at 2.18 to 2.20 Å and 1 Ge at 2.52 Å. Those two atoms are 2.52 Å apart. Of the host's other atoms, these have drawn together: N–Al from 3.08 to 2.03 Å.", "atoms_as_element_x_y_z_spin": ["Ge 1.02 -0.60 0.44 0.41", "S -1.02 0.60 -0.44 0.13", "N 2.17 0.70 -0.54 0.02", "N 0.49 -2.24 -0.56 0.02", "Al -2.81 -0.39 0.29 0.00", "Al -1.06 2.65 0.30 0.00", "Al -1.06 0.62 -2.64 0.02", "N 0.45 -0.25 2.93 0.03", "Al 2.07 -2.94 0.22 0.06", "Al 3.57 -0.31 0.22 0.06"]}, "spin_on_all_atoms_by_element": {"HSE06": {"Al": 0.23, "Ge": 0.41, "N": 0.23, "S": 0.13}, "DD-PBE0": {"Al": 0.23, "Ge": 0.41, "N": 0.23, "S": 0.13}, "r²SCAN": {"Al": 0.23, "Ge": 0.4, "N": 0.23, "S": 0.13}, "PBEsol": {"Al": 0.27, "Ge": 0.37, "N": 0.24, "S": 0.13}, "PBEsol on the mesh": {"Al": 0.26, "Ge": 0.36, "N": 0.25, "S": 0.13}}, "isotopes": {"⁷³Ge": {"I": "9/2", "γ/2π_MHz/T": -1.49, "Q_barn": -0.19, "natural_abundance_percent": 7.73, "tests_on_radicals": {"with s-like spin": {"all_electron_a_in_HSE06_MHz": -209, "VASP's_error_percent": {"HSE06": -3, "r²SCAN": -4, "PBEsol": 0}}, "with pure p spin": {"all_electron_a_in_HSE06_MHz": -60.2, "VASP's_error_percent": {"HSE06": -12, "r²SCAN": -18, "PBEsol": 1}}, "VASP's_error_in_b_in_HSE06_percent": -1}}, "³³S": {"I": "3/2", "γ/2π_MHz/T": 3.272, "Q_barn": -0.0678, "natural_abundance_percent": 0.76, "tests_on_radicals": {"with s-like spin": {"all_electron_a_in_HSE06_MHz": 230, "VASP's_error_percent": {"HSE06": 1, "r²SCAN": -3, "PBEsol": 3}}, "with pure p spin": {"all_electron_a_in_HSE06_MHz": 34.3, "VASP's_error_percent": {"HSE06": -1, "r²SCAN": -18, "PBEsol": 18}}, "VASP's_error_in_b_in_HSE06_percent": 0}}, "¹⁴N": {"I": "1", "γ/2π_MHz/T": 3.078, "Q_barn": 0.02044, "natural_abundance_percent": 99.632, "tests_on_radicals": {"with s-like spin": {"all_electron_a_in_HSE06_MHz": 127, "VASP's_error_percent": {"HSE06": 2, "r²SCAN": 13, "PBEsol": 5}}, "with pure p spin": {"all_electron_a_in_HSE06_MHz": 26.2, "VASP's_error_percent": {"HSE06": 6, "r²SCAN": 67, "PBEsol": 22}}, "VASP's_error_in_b_in_HSE06_percent": 3}}, "²⁷Al": {"I": "5/2", "γ/2π_MHz/T": 11.103, "Q_barn": 0.1466, "natural_abundance_percent": 100.0, "tests_on_radicals": {"with s-like spin": {"all_electron_a_in_HSE06_MHz": 640, "VASP's_error_percent": {"HSE06": -1, "r²SCAN": -5, "PBEsol": 0}}, "with pure p spin": {"all_electron_a_in_HSE06_MHz": -118, "VASP's_error_percent": {"HSE06": 4, "r²SCAN": 11, "PBEsol": -4}}, "VASP's_error_in_b_in_HSE06_percent": 0}}}, "about_the_shells": "No symmetry was imposed on the runs. The approximate point group has those of the crystal's operations that keep the nearby atoms within 0.07 Å (0.2 Å in a flexible network, if its bonds match), and the main spins and their couplings within 15%, in HSE06 or on a mesh if one was run. Spins and tensors are averaged over it, since the supercell and its k-point often have less symmetry than the defect. Where they split like nuclei by more than that, the group found is too low. A shell is the nuclei of one element that lie about as far from the defect's middle and whose principal values match within about 5% of the largest, by symmetry or by chance. Its values are their mean, and its place, neighbours and axis are those of one of them. Only the defect's own atoms, those with the most spin and the most strongly coupled are given, and none that lies nearly as close to the defect's image in the next cell. The values are for one frozen structure, whose spin can be gathered on fewer atoms than ESR finds. A real centre that hops or tunnels between like distortions shows their average, and one on another of the host's sites may differ.", "approximate_point_group": "Cs", "shells": [{"nucleus": "⁷³Ge", "count": 1, "role": "the defect's own and the one with the most spin in HSE06", "place_Å": "1.02 -0.60 0.44", "neighbours": "2 N at 2.00 Å, 1 S at 2.52 Å and 2 Al at 2.58 Å", "spin_on_each_atom": {"HSE06": 0.412, "DD-PBE0": 0.41, "r²SCAN": 0.404, "PBEsol": 0.366, "PBEsol on the mesh": 0.365}, "spin_in_its_sphere_in_HSE06": {"s": 0.029, "p": 0.254, "d": 0.005}, "isotropic_a_MHz": {"HSE06": -77.3, "DD-PBE0": -73.5, "r²SCAN": -74.6, "PBEsol": -72.7, "PBEsol on the mesh": -70.0}, "axial_b_MHz": {"HSE06": -28.5, "DD-PBE0": -28.5, "r²SCAN": -28.9, "PBEsol": -25.3, "PBEsol on the mesh": -25.2}, "principal_values_in_HSE06_MHz": [-134, -50.2, -47.4], "axis_of_b_in_HSE06": "0.87 -0.50 -0.04", "quadrupole_coupling_eQVzz/h_MHz": {"HSE06": 67.5, "DD-PBE0": 67.1, "r²SCAN": 67.3, "PBEsol": 57.8, "PBEsol on the mesh": 57.7}, "η_in_HSE06": 0.3}, {"nucleus": "³³S", "count": 1, "role": "the defect's own", "place_Å": "-1.02 0.60 -0.44", "from_the_nearest_atom_with_the_most_spin_Å": 2.52, "neighbours": "3 Al at 2.18 to 2.20 Å and 1 Ge at 2.52 Å", "spin_on_each_atom": {"HSE06": 0.129, "DD-PBE0": 0.129, "r²SCAN": 0.132, "PBEsol": 0.126, "PBEsol on the mesh": 0.126}, "spin_in_its_sphere_in_HSE06": {"s": 0.016, "p": 0.035, "d": 0.019}, "isotropic_a_MHz": {"HSE06": 88.8, "DD-PBE0": 88.3, "r²SCAN": 89.2, "PBEsol": 75.3, "PBEsol on the mesh": 77.7}, "axial_b_MHz": {"HSE06": 5.76, "DD-PBE0": 5.77, "r²SCAN": 5.85, "PBEsol": 5.9, "PBEsol on the mesh": 5.9}, "principal_values_in_HSE06_MHz": [100, 83.2, 82.9], "axis_of_b_in_HSE06": "0.76 -0.44 0.48", "quadrupole_coupling_eQVzz/h_MHz": {"HSE06": 1.09, "DD-PBE0": 1.11, "r²SCAN": 0.91, "PBEsol": 0.44, "PBEsol on the mesh": 0.3}, "η_in_HSE06": 1.0}, {"nucleus": "¹⁴N", "count": 1, "place_Å": "3.65 -2.10 -0.43", "from_the_nearest_atom_with_the_most_spin_Å": 3.16, "neighbours": "4 Al at 1.86 to 1.91 Å", "spin_on_each_atom": {"HSE06": 0.042, "DD-PBE0": 0.042, "r²SCAN": 0.044, "PBEsol": 0.04, "PBEsol on the mesh": 0.04}, "spin_in_its_sphere_in_HSE06": {"s": 0.006, "p": 0.019}, "isotropic_a_MHz": {"HSE06": 18.9, "DD-PBE0": 18.9, "r²SCAN": 21.2, "PBEsol": 18.9, "PBEsol on the mesh": 17.5}, "core's_part_of_a_in_HSE06_MHz": -1.11, "axial_b_MHz": {"HSE06": 1.52, "DD-PBE0": 1.52, "r²SCAN": 1.64, "PBEsol": 1.35, "PBEsol on the mesh": 1.42}, "principal_values_in_HSE06_MHz": [21.9, 17.4, 17.3], "axis_of_b_in_HSE06": "0.76 -0.44 -0.47", "quadrupole_coupling_eQVzz/h_MHz": {"HSE06": -0.28, "DD-PBE0": -0.28, "r²SCAN": -0.28, "PBEsol": -0.23, "PBEsol on the mesh": -0.23}, "η_in_HSE06": 0.44}, {"nucleus": "²⁷Al", "count": 3, "place_Å": "5.16 -2.98 0.20", "from_the_nearest_atom_with_the_most_spin_Å": 4.79, "neighbours": "4 N at 1.86 to 1.91 Å", "spin_on_each_atom": {"HSE06": 0.005, "DD-PBE0": 0.005, "r²SCAN": 0.005, "PBEsol": 0.006, "PBEsol on the mesh": 0.006}, "spin_in_its_sphere_in_HSE06": {"s": 0.001, "p": 0.002}, "isotropic_a_MHz": {"HSE06": 13.8, "DD-PBE0": 14.0, "r²SCAN": 14.8, "PBEsol": 16.9, "PBEsol on the mesh": 15.8}, "axial_b_MHz": {"HSE06": 0.84, "DD-PBE0": 0.85, "r²SCAN": 0.89, "PBEsol": 0.84, "PBEsol on the mesh": 0.85}, "principal_values_in_HSE06_MHz": [15.5, 13.0, 12.9], "axis_of_b_in_HSE06": "0.55 -0.31 0.78", "quadrupole_coupling_eQVzz/h_MHz": {"HSE06": -2.43, "DD-PBE0": -2.43, "r²SCAN": -2.36, "PBEsol": -2.24, "PBEsol on the mesh": -2.29}, "η_in_HSE06": 0.98}, {"nucleus": "²⁷Al", "count": 2, "place_Å": "2.07 -2.94 0.22", "from_the_nearest_atom_with_the_most_spin_Å": 2.58, "neighbours": "4 N at 1.89 to 1.92 Å and 1 Ge at 2.58 Å", "spin_on_each_atom": {"HSE06": 0.062, "DD-PBE0": 0.062, "r²SCAN": 0.062, "PBEsol": 0.058, "PBEsol on the mesh": 0.057}, "spin_in_its_sphere_in_HSE06": {"s": 0.001, "p": 0.011, "d": 0.01}, "isotropic_a_MHz": {"HSE06": 3.04, "DD-PBE0": 3.57, "r²SCAN": 4.32, "PBEsol": 11.0, "PBEsol on the mesh": 12.5}, "axial_b_MHz": {"HSE06": 5.75, "DD-PBE0": 5.77, "r²SCAN": 5.86, "PBEsol": 5.48, "PBEsol on the mesh": 5.23}, "principal_values_in_HSE06_MHz": [14.5, -2.77, -2.65], "axis_of_b_in_HSE06": "-0.09 0.94 0.32", "quadrupole_coupling_eQVzz/h_MHz": {"HSE06": 1.72, "DD-PBE0": 1.73, "r²SCAN": 1.75, "PBEsol": 1.79, "PBEsol on the mesh": 1.75}, "η_in_HSE06": 0.78}, {"nucleus": "¹⁴N", "count": 2, "place_Å": "2.04 -3.00 2.14", "from_the_nearest_atom_with_the_most_spin_Å": 3.11, "neighbours": "4 Al at 1.86 to 1.92 Å", "spin_on_each_atom": {"HSE06": 0.02, "DD-PBE0": 0.02, "r²SCAN": 0.021, "PBEsol": 0.021, "PBEsol on the mesh": 0.02}, "spin_in_its_sphere_in_HSE06": {"s": 0.003, "p": 0.009}, "isotropic_a_MHz": {"HSE06": 8.44, "DD-PBE0": 8.5, "r²SCAN": 9.14, "PBEsol": 8.93, "PBEsol on the mesh": 9.55}, "core's_part_of_a_in_HSE06_MHz": -0.49, "axial_b_MHz": {"HSE06": 0.76, "DD-PBE0": 0.76, "r²SCAN": 0.81, "PBEsol": 0.72, "PBEsol on the mesh": 0.69}, "principal_values_in_HSE06_MHz": [9.95, 7.7, 7.67], "axis_of_b_in_HSE06": "-0.06 0.78 -0.62", "quadrupole_coupling_eQVzz/h_MHz": {"HSE06": 0.26, "DD-PBE0": 0.26, "r²SCAN": 0.27, "PBEsol": 0.24, "PBEsol on the mesh": 0.25}, "η_in_HSE06": 0.85}, {"nucleus": "²⁷Al", "count": 2, "place_Å": "2.04 2.40 0.19", "from_the_nearest_atom_with_the_most_spin_Å": 3.18, "neighbours": "4 N at 1.86 to 1.91 Å", "spin_on_each_atom": {"HSE06": 0.006, "DD-PBE0": 0.006, "r²SCAN": 0.006, "PBEsol": 0.007, "PBEsol on the mesh": 0.007}, "spin_in_its_sphere_in_HSE06": {"s": 0.001, "p": 0.001, "d": 0.001}, "isotropic_a_MHz": {"PBEsol": 9.98, "PBEsol on the mesh": 6.54}, "axial_b_MHz": {"HSE06": 0.49, "DD-PBE0": 0.49, "r²SCAN": 0.54, "PBEsol": 0.45, "PBEsol on the mesh": 0.42}, "principal_values_in_HSE06_MHz": [9.27, 8.09, 7.52], "axis_of_b_in_HSE06": "0.11 0.60 0.79", "quadrupole_coupling_eQVzz/h_MHz": {"HSE06": -3.35, "DD-PBE0": -3.35, "r²SCAN": -3.24, "PBEsol": -3.15, "PBEsol on the mesh": -3.15}, "η_in_HSE06": 0.42}, {"nucleus": "¹⁴N", "count": 1, "place_Å": "0.45 -0.25 2.93", "from_the_nearest_atom_with_the_most_spin_Å": 2.57, "neighbours": "4 Al at 1.81 to 2.03 Å", "spin_on_each_atom": {"HSE06": 0.027, "DD-PBE0": 0.027, "r²SCAN": 0.024, "PBEsol": 0.027, "PBEsol on the mesh": 0.03}, "spin_in_its_sphere_in_HSE06": {"s": 0.002, "p": 0.013}, "isotropic_a_MHz": {"HSE06": 6.22, "DD-PBE0": 6.22, "r²SCAN": 5.8, "PBEsol": 5.97, "PBEsol on the mesh": 6.19}, "core's_part_of_a_in_HSE06_MHz": -0.94, "axial_b_MHz": {"HSE06": 1.52, "DD-PBE0": 1.51, "r²SCAN": 1.55, "PBEsol": 1.32, "PBEsol on the mesh": 1.48}, "principal_values_in_HSE06_MHz": [9.25, 4.98, 4.43], "axis_of_b_in_HSE06": "0.32 -0.18 0.93", "quadrupole_coupling_eQVzz/h_MHz": {"HSE06": -1.03, "DD-PBE0": -1.04, "r²SCAN": -0.96, "PBEsol": -0.83, "PBEsol on the mesh": -0.89}, "η_in_HSE06": 0.19}], "agreement_between_methods": {"about": "Each is against HSE06. The overlap is 1 − Σ|s − s′|/Σ(|s| + |s′|) over all atoms, and is 1 where their spins are the same. The counts and the mean are over the shells above that have a principal value of 5 MHz or more in HSE06, and the mean is of the changes' sizes, in the principal value whose axis lies nearest to that of HSE06's largest. DD-PBE0 has nearly HSE06's share of exact exchange in this host, so their agreement is little test.", "DD-PBE0": {"overlap_of_the_atoms'_spins": 1.0, "shells_with_the_same_sign_of_a": "8 of 8", "same_strongest_shell": true, "mean_change_in_the_largest_principal_value_percent": 1}, "r²SCAN": {"overlap_of_the_atoms'_spins": 0.98, "shells_with_the_same_sign_of_a": "8 of 8", "same_strongest_shell": true, "mean_change_in_the_largest_principal_value_percent": 7}, "PBEsol": {"overlap_of_the_atoms'_spins": 0.94, "shells_with_the_same_sign_of_a": "8 of 8", "same_strongest_shell": true, "mean_change_in_the_largest_principal_value_percent": 15}}, "host_crystal": {"space_group": "P6_3mc", "primitive_cell_Å": ["3.1071 0.0000 0.0000", "-1.5536 2.6908 0.0000", "0.0000 0.0000 4.9789"], "supercell_matrix": [[-4, 0, 0], [1, -2, 2], [2, 5, 0]], "nearest_image_Å": 12.4}, "run_times": ["a rough start in PBEsol or PBEsol+U, an HSE06 relaxation, and the couplings in HSE06 and then in the three other methods, and in PBEsol on a mesh, in VASP (160 atoms): 2,562 s on 16 vCPUs (Intel Xeon)."]}